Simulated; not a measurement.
{"formula": "MgAgAu2Al2", "space_group": "P-3m1", "property": "relaxed structure and formation energy", "method": {"name": "r²SCAN", "program": "our DFT code", "known_error": "On alloys and other crystals with few anions or none in our tests, it missed measured formation enthalpies by 0.05 eV per atom and volumes by 1.5% on average. Its competing phases and elements may have used any of our builds. Put on one zero, their energies agreed within 0.13 meV per atom in nine of ten, but about one magnetic run in fifty ended in another state."}, "notes": ["A learned potential took the relaxation's first steps, and DFT finished it. No distortion of lower symmetry was looked for, except any that an order of spins or orbitals brings, so the crystal may be unstable against one.", "The values with spin–orbit coupling rest on a further run, with no atom moved. All the others leave it out. In our tests on six compounds, our DFT code and VASP differed by 0.01 eV per atom on average in the coupling's effect on the formation energy.", "The hull is built from a list of measured and predicted phases of these elements, in the same method. Most of those were relaxed by a learned potential and then loosely by DFT, which in a few left the potential's cell as it was.", "In our tests the cohesive energies of 22 transition metals missed by 0.4 eV per atom on average, and a compound carries its elements' errors in proportion.", "The states at the Fermi level are averaged over about 0.1 eV.", "The formation energy is relative to hcp Mg, fcc Ag, fcc Au and fcc Al.", "Our list of phases has no other structure of this formula, so none was compared."], "structure": {"cell": {"a": 4.496, "c": 5.761}, "sites": [["Mg", "1a", 0, 0, 0], ["Ag", "1b", 0, 0, 0.5], ["Au", "2d", "1/3", "2/3", 0.2346], ["Al", "2d", "1/3", "2/3", 0.7153]], "relaxed_in": "r²SCAN", "before_relaxation": {"source": "a calculated one from the Alexandria database", "space_group": "P-3m1", "cell": {"a": 4.529, "c": 5.825}, "sites": [["Mg", "1a", 0, 0, 0], ["Ag", "1b", 0, 0, 0.5], ["Au", "2d", "1/3", "2/3", 0.2329], ["Al", "2d", "1/3", "2/3", 0.7151]]}}, "values": {"formation_energy_eV_per_atom": -0.377, "energy_above_hull_meV_per_atom": 68, "cohesive_energy_eV_per_atom": 3.48, "band_gap_eV": 0.0, "states_at_fermi_level_per_eV_per_atom": 0.23, "unenhanced_sommerfeld_coefficient_mJ_per_K2_per_mol_of_atoms": 0.54, "density_g_per_cm3": 9.55, "volume_Å3_per_atom": 16.81, "magnetic_order": "none", "formation_energy_with_spin_orbit_eV_per_atom": -0.397, "band_gap_with_spin_orbit_eV": 0.0, "states_at_fermi_level_with_spin_orbit_per_eV_per_atom": 0.24, "dimensions_of_bonding": 3, "is_polar": false, "nearest_neighbours_Å": {"Au–Al": 2.61, "Ag–Al": 2.88, "Mg–Ag": 2.88}, "neighbours": {"Mg": "2 Ag at 2.88 Å, 6 Au at 2.93 Å and 6 Al at 3.07 Å", "Ag": "6 Al at 2.88 Å, 2 Mg at 2.88 Å and 6 Au at 3.01 Å", "Au": "5 Al (3 at 2.61, 1 at 2.77 and 1 at 2.99 Å), 3 Mg at 2.93 Å and 3 Ag at 3.01 Å", "Al": "5 Au (3 at 2.61, 1 at 2.77 and 1 at 2.99 Å), 3 Ag at 2.88 Å and 3 Mg at 3.07 Å"}, "shortest_distances_of_other_pairs_Å": {"Al–Al": 3.59, "Au–Au": 3.75}, "lowest_mixture_of_other_formulas": [{"formula": "AuAl2", "space_group": "Fm-3m", "share_of_atoms": 0.5, "formation_energy_eV_per_atom": -0.483, "structure_is_from": "the Materials Project"}, {"formula": "MgAu", "space_group": "Pm-3m", "share_of_atoms": 0.333, "formation_energy_eV_per_atom": -0.61, "structure_is_from": "the Materials Project"}, {"formula": "Ag", "share_of_atoms": 0.167}], "energy_above_that_mixture_meV_per_atom": 68}, "notes_on_the_results": {"notes": ["No lower state came from starting with parallel spins."]}, "run_times": {"relaxation_and_ground_state": ["The learned potential PET-MAD, first guess at the structure, which DFT may not use (6 atoms): 11 s on 4 vCPUs (AMD EPYC).", "Our DFT code, r²SCAN single point, 5 runs (6 atoms): from 6 s (384 k-points, spin-polarised, light settings) to 14 s (972 k-points) on 4 vCPUs (AMD EPYC), summing to 49 s.", "Our DFT code, r²SCAN relaxation (6 atoms, 525 k-points, 5 steps): 16 s on 4 vCPUs (AMD EPYC).", "Our DFT code, r²SCAN relaxation (6 atoms, 972 k-points, 5 steps): 8 s on 16 vCPUs (AMD EPYC).", "Our DFT code, r²SCAN single point with band energies (6 atoms, 525 k-points, bands at 231 k-points): 7 s on 4 vCPUs (AMD EPYC).", "Our DFT code, r²SCAN single point with density of states (6 atoms, 240 k-points, 1,920-point k-mesh for the density of states): 7 s on 4 vCPUs (AMD EPYC).", "Our DFT code, r²SCAN+SOC single point with density of states (6 atoms, 240 k-points, 1,920-point k-mesh for the density of states): 12 s on 16 vCPUs (AMD EPYC).", "Together these used 11 vCPU-minutes."]}}